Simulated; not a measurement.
{"formula": "Ce2BrCl5", "space_group": "Pm", "property": "Bader charges", "method": {"name": "r²SCAN+U (U = 1 eV on Ce), with Bader's analysis of the density", "program": "our DFT code", "known_error": "In our tests on over 100 crystals, our DFT code's and VASP's mean charges of an element differed by 0.01 e in the median, and by about 0.3 e at most, in perchlorates, where our DFT code's match a calculation with all the electrons."}, "notes": ["A Bader charge is not an oxidation state: in a salt it's usually smaller, and in an alloy it also counts how the atoms share the space.", "Our own script averages the atoms' charges, and gives any maximum of the density on a bond between two like atoms of a non-metal or metalloid to those atoms.", "The remaining notes are on the crystal's structure and ground state.", "In our tests on UO₂, CeO₂ and CeF₃, the gap in r²SCAN+U was about 1 to 3 eV too narrow (against the measured gaps in Chen and Kaltsoyannis, J. Phys. Chem. C 126, 11426, 2022; Lukens et al., Chemical Science, 2023; and Itoh et al., Journal of Luminescence, 2009).", "r²SCAN+U can choose the wrong magnetic order, or give one to a crystal that really has none."], "caution": "The crystal's structure or ground state is in some doubt; see the notes after the results.", "values": {"mean_charges_e": {"Ce": 2.11, "Br": -0.65, "Cl": -0.71}, "mean_basin_volumes_Å3": {"Ce": 19.2, "Br": 32.9, "Cl": 27.6}}, "structure": {"cell": {"a": 7.495, "b": 4.329, "c": 7.634, "beta": 118.55}, "sites": [["Ce", "1a", 0, 0, 0], ["Ce", "1b", 0.3369, 0.5, 0.6682], ["Br", "1a", 0.39, 0, 0.4133], ["Cl", "1a", 0.0626, 0, 0.6364], ["Cl", "1a", 0.5788, 0, 0.9392], ["Cl", "1b", 0.2718, 0.5, 0.0178], ["Cl", "1b", 0.7642, 0.5, 0.7361], ["Cl", "1b", 0.9762, 0.5, 0.2485]], "relaxed_in": "r²SCAN+U (U = 1 eV on Ce)", "starting_structure": "a calculated one from the Open Quantum Materials Database"}, "ground_state": {"method": "r²SCAN+U", "program": "our DFT code", "energy_above_hull_meV_per_atom": 4, "magnetic_order": "ferromagnetic", "kind_of_order_is_decided_in_this_method": false}, "notes_on_the_results": {"notes": ["The basins leave out 4% of the cell, where the density is under 0.001 electrons per bohr³.", "The remaining notes are on the crystal's structure and ground state.", "The magnetic order is undecided, since the lowest states are too close to rank with confidence.", "The gap depends on the order: in r²SCAN+U and on the same k-points, another state, with opposed spins and no net moment, has a gap that is 0.06 eV wider."]}, "run_times": {"this_property": ["Our DFT code, r²SCAN+U single point with Bader charges (8 atoms, 210 k-points, spin-polarised): 56 s on 16 vCPUs (AMD EPYC)."]}}